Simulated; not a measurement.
{"formula": "Sc2MgPd2", "space_group": "Immm", "property": "electric field gradients and quadrupole couplings", "method": {"name": "r²SCAN", "program": "our DFT code", "known_error": "In our tests on 74 crystals, 83 quadrupole couplings of various elements lay typically 10% from the measured ones, and within 25% four times in five, though small ones can be far off."}, "notes": ["The gradients are for atoms at rest. Vzz is the tensor's principal value of largest size. A coupling is the size of eQVzz/h, for the isotope's tabulated quadrupole moment Q (Stone, IAEA, INDC(NDS)-0833, 2021).", "The gradient at Pd is what is left of large parts that cancel. In our repeats of gradients over 0.3 × 10²¹ V/m² that passed our other checks, our DFT code's and VASP's sizes differed by over a quarter at 3 of 36 sites of Pd and 12 of 55 of Pt."], "caution": "Some of these results are doubtful; see the notes after them.", "structure": {"cell": {"a": 4.372, "b": 5.659, "c": 7.692}, "sites": [["Sc", "4i", 0, 0, 0.2978], ["Mg", "2b", 0, 0.5, 0.5], ["Pd", "4g", 0, 0.2678, 0]], "relaxed_in": "r²SCAN", "starting_structure": "a calculated one from the Alexandria database"}, "values": {"sites": {"Sc": {"Vzz_1e21_V_per_m2": -1.4, "asymmetry": 0.16, "Vzz_axis": "along c", "isotope": "45Sc", "quadrupole_coupling_size_MHz": 7.46, "highest_NQR_line_MHz": 1.59}, "Mg": {"Vzz_1e21_V_per_m2": 2.77, "asymmetry": 0.53, "isotope": "25Mg", "quadrupole_coupling_size_MHz": 13.3, "highest_NQR_line_MHz": 3.81}, "Pd": {"Vzz_1e21_V_per_m2": 9.85, "asymmetry": 0.56, "isotope": "105Pd", "quadrupole_coupling_size_MHz": 157, "highest_NQR_line_MHz": 44.7}}}, "ground_state": {"method": "r²SCAN", "program": "our DFT code", "energy_above_hull_meV_per_atom": 41, "magnetic_order": "none"}, "notes_on_the_results": {"notes": ["At Mg and Pd, a coarser mesh of k-points may change the gradient by up to a quarter, or by 0.04 × 10²¹ V/m² where it is small.", "The remaining notes are on the crystal's structure and ground state.", "The crystal lies 41 meV per atom above another structure of this formula, one from OQMD in space group P4/mbm."]}, "run_times": {"this_property": ["Our DFT code, r²SCAN single point with electric field gradients (5 atoms, 4,320 k-points): 20 s on 16 vCPUs (Intel Xeon).", "Our DFT code, r²SCAN single point with electric field gradients (5 atoms, 2,025 k-points): 21 s on 4 vCPUs (AMD EPYC).", "Together these used 6.7 vCPU-minutes."]}}